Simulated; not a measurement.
{"formula": "CsBaPS4", "space_group": "Pnma", "property": "lattice thermal conductivity", "of": {"temperature_K": 600}, "method": {"name": "the phonons' Boltzmann equation with three-phonon, four-phonon and isotope scattering, and wave-like tunnelling between branches, on forces from r²SCAN+rVV10", "program": "The DFT code, phono3py 4.13 and FourPhonon 1.3, with our own scripts for the force constants", "known_error": "In our tests near 300 K, some in PBEsol, crystals that were too anharmonic for this method or had imaginary modes came out at 0.3 to 4 times the measured value."}, "notes": ["The crystal is taken as perfectly ordered, and any mixing of its elements on one kind of site, as in a solid solution, would usually lower the conductivity, and greatly if their masses differ widely.", "An element's sites are numbered in the order in which the structure lists them.", "Wavevectors q are in the reciprocal axes of the conventional cell.", "The remaining notes are on the crystal's structure and ground state.", "The gap in r²SCAN+rVV10 is typically 20 to 30% too narrow, by our tests."], "caution": "Some of these results are doubtful; see the notes after them.", "structure": {"cell": {"a": 11.618, "b": 6.809, "c": 10.032}, "sites": [["Cs", "4c", 0.0692, 0.25, 0.1387], ["Ba", "4c", 0.1515, 0.25, 0.5979], ["P", "4c", 0.3226, 0.25, 0.8834], ["S", "4c", 0.4104, 0.25, 0.0603], ["S", "4c", 0.4296, 0.25, 0.7212], ["S", "8d", 0.2226, 0.0041, 0.8704]], "relaxed_in": "r²SCAN+rVV10", "starting_structure": "a calculated one from the Materials Project"}, "values": {"conductivity_W_per_m_K": null}, "ground_state": {"method": "r²SCAN+rVV10", "program": "dft", "energy_above_hull_meV_per_atom": 0, "magnetic_order": "none"}, "notes_on_the_results": {"notes": ["The conductivity isn't settled, since at 600 K the calculated widths of its phonons are on average 10.0% of their frequencies, and we trust this perturbation theory only up to 8%. Without four-phonon scattering, whose calculated rates are unsure once they are so high, the mean width would be 6.0%. The fitted force constants give no imaginary phonon.", "The solution itself came to 0.36 W/(m K), as a mean over directions. That and the figures below may be far off, and count as no values. In our tests, crystals that were too anharmonic mostly came out at 0.4 to 0.9 times their measured conductivities, but CuI at 4 times. The force constants were fitted to the forces in 50 randomly displaced supercells, with Born charges found by perturbation theory with r²SCAN.", "By direction, the solution came to 0.32 W/(m K) along a, 0.41 along b and 0.36 along c.", "The heat capacity is 1.41 MJ/(m³ K). In displacements as large as classical thermal motion's, the cubic forces are 27% of the harmonic ones. The strongest bonds set that figure, which says little of a loosely held atom. Over all the modes, most of which carry little heat, the phonons' widths are on average 10.0% of their frequencies, and would be 6.0% without four-phonon scattering. Four-phonon collisions make 26% of the scattering of those that carry the heat.", "Half of the heat is carried by phonons below 26 cm⁻¹, and nine tenths below 91, in a spectrum that reaches 584 and whose widest gap runs from 291 to 422. Half is carried by free paths of over 6.6 nm, in modes that hold 0.54% of the heat capacity. Half is carried by phonons that are faster than 1.7 km/s, and half by those that live longer than 3.7 ps. These medians follow whichever modes still carry the heat, so more scattering can raise them.", "By frequency, in steps of 50 cm⁻¹ from zero, the shares of the heat are 77, 14, 2, 0, 0 and 2%, with 3% above 300. By branch, counted from the lowest at each wavevector, the first 6 carry 25, 20, 21, 1, 2 and 1%, and the other 78 together 30%.", "These are the 8 modes with the largest shares of the heat on this mesh of 225 wavevectors, each with its number of equivalent wavevectors, its frequency, speed and lifetime, and their joint share: branch 3 at q = (0, 0, 1/5), ×2, 21 cm⁻¹, 3.0 km/s, 11 ps, 5.1%; branch 3 at q = (1/5, 0, 0), ×2, 18 cm⁻¹, 3.1 km/s, 8.5 ps, 3.4%; branch 3 at q = (1/5, 0, 1/5), ×4, 30 cm⁻¹, 2.8 km/s, 4.8 ps, 2.9%; branch 3 at q = (1/5, 1/9, 0), ×4, 26 cm⁻¹, 3.2 km/s, 4.0 ps, 2.8%; branch 3 at q = (0, 1/9, 0), ×2, 21 cm⁻¹, 3.8 km/s, 4.9 ps, 2.6%; branch 1 at q = (0, 0, 1/5), ×2, 14 cm⁻¹, 2.0 km/s, 11 ps, 2.2%; branch 2 at q = (1/5, 0, 0), ×2, 12 cm⁻¹, 2.0 km/s, 13 ps, 2.1%; branch 1 at q = (1/5, 1/9, 1/5), ×8, 15 cm⁻¹, 1.6 km/s, 6.3 ps, 2.1%. The modes nearest Γ also stand for the longer waves that the mesh misses, so their shares, and those of the lowest frequencies, depend on the mesh. The four-phonon rates are sampled at random, so the lifetime and share of a mode that is scattered mostly that way can be far off.", "It would be 30% higher without four-phonon scattering, the same with one isotope of each element, and the same by relaxation times, which treat every collision as resisting the flow. Tunnelling between modes gives 44% of it, or 0.16 W/(m K), which is left out of the shares of the heat above. Our own correction for the longest sound waves, which phono3py's mesh samples poorly, gives 10% of the conductivity. In grains of 100 nm, whose walls scatter every phonon, it is 0.34 W/(m K), or 94% as much. That includes 0.16 W/(m K) of tunnelling, which was calculated again with the walls' scattering added to the modes' widths. Of the heat in those grains, tunnelling aside, half is carried below 28 cm⁻¹ and nine tenths below 98, and the lowest three branches carry 63%. With tunnelling, the conductivity within such a grain is 0.30 W/(m K) along a, 0.39 along b and 0.33 along c. Tunnelling isn't calculated again for the mean values without four-phonon scattering and with one isotope of each element, but is held at 0.16 W/(m K).", "By the fitted force constants, the lowest optical mode at Γ is 36 cm⁻¹, with 82% of its kinetic energy on Cs and 10% on S; and the lowest mode of the waves that double the cell, at q = (1/2, 0, 0), is 22 cm⁻¹, moving the atoms mostly along b, with 34% of its kinetic energy on Cs, 33% on Ba and 27% on S (14% on S3). Under 40 cm⁻¹ the fit can be off by tens of cm⁻¹, and can hide a weak instability. A mode can be low because its atoms are heavy, so these shares needn't show which atom is held most loosely.", "At 600 K its phonons are strongly damped. Heat then also shifts their frequencies, which is left out, and can change the value by a third or more.", "A separate calculation of its harmonic spectrum, by frozen waves, found no imaginary mode at its own wavevectors."]}, "run_times": {"this_property": ["Drawing of randomly displaced supercells: 3 s on 4 vCPUs (AMD EPYC).", "r²SCAN+rVV10 single point, 54 runs: from 10 s (112 atoms, 2 k-points) to 69 s (140 atoms, 2×2×2 k-mesh) on 16 vCPUs, summing to 21 min.", "r²SCAN DFPT permittivity and Born charges with their ground state (28 atoms, 24 k-points, further k-points of its own for the field's response): 62 s on 16 vCPUs (AMD EPYC).", "phono3py and FourPhonon, phonon Boltzmann transport with three-phonon scattering and randomly sampled four-phonon processes, after a fit of force constants to given forces (28 atoms, 225 three-phonon q-points): 4.9 min on 16 vCPUs (AMD EPYC).", "Together these used 7.3 vCPU-hours."]}}